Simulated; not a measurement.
{"formula": "PdAuZn4", "space_group": "C2/m", "property": "plasma frequency and Fermi velocity", "method": {"name": "r²SCAN", "program": "The DFT code and BoltzTraP2 26.3.1", "known_error": "In our tests on 28 metals, its plasma frequencies missed the measured ones by 13% in the median and were mostly too high, most of all in the magnets Fe and FeSn, at 1.7 and 2.6 times the measured."}, "notes": ["BoltzTraP2 interpolated the bands from 1688 irreducible k-points. The sums over the Fermi surface are at 300 K, without spin–orbit coupling. The plasma frequency is Drude's, unscreened. All electrons are taken to have one mean free path λ, which isn't calculated. Correlations that make electrons heavier are left out."], "values": {"plasma_frequency_eV": 7.65, "rms_fermi_velocity_1e5_m_per_s": 9.99, "resistivity_times_mean_free_path_1e-16_ohm_m2": 9.05, "lowest_plasma_frequency_eV": 6.77, "highest_plasma_frequency_eV": 8.28, "resistivity_times_mean_free_path_along_best_axis_1e-16_ohm_m2": 8.08, "resistivity_times_mean_free_path_along_worst_axis_1e-16_ohm_m2": 9.98}, "structure": {"cell": {"a": 5.316, "b": 7.234, "c": 5.31, "beta": 113.73}, "sites": [["Pd", "2a", 0, 0, 0], ["Au", "2d", 0, 0.5, 0.5], ["Zn", "8j", 0.2471, 0.3095, 0.2417]], "relaxed_in": "r²SCAN", "starting_structure": "a calculated one from the Alexandria database"}, "ground_state": {"method": "r²SCAN", "program": "dft", "energy_above_hull_meV_per_atom": 101, "magnetic_order": "none"}, "notes_on_the_results": {"notes": ["The plasma frequency is 8.28 eV along b, 7.82 at 9° from [10−1] and 6.77 at 9° from [101], with a root mean square of 7.65. On their own k-mesh, these sums have 0.35 states per eV and atom at the Fermi level.", "The resistivity times λ is 8.08 × 10⁻¹⁶ Ω m² along b, 9.29 at 10° from the normal to the bc plane and 9.98 at 10° from c, with a harmonic mean of 9.05."]}, "run_times": {"this_property": ["r²SCAN single point with band energies (6 atoms, 504 k-points, bands at 221 k-points): 41 s on 4 vCPUs (Intel Xeon).", "r²SCAN single point with band energies, 4 runs (6 atoms, 504 k-points): from 14 s (bands at 320 k-points) to 31 s (bands at 1,688 k-points) on 16 vCPUs (Intel Xeon), summing to 83 s.", "BoltzTraP2, band interpolation and Boltzmann transport, 3 runs (6 atoms, 5 bands): from 7 s (221 irreducible k-points) to 17 s (1,688 irreducible k-points) on 4 vCPUs (AMD EPYC), summing to 33 s.", "Together these used 27 vCPU-minutes."]}}